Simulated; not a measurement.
{"formula": "Gd3Ga5O12", "space_group": "Ia-3d", "property": "the f ion's valence, multiplet and levels, and the gap that they leave", "method": {"name": "the Hubbard-I limit, starting from the crystal as relaxed in r²SCAN", "program": "Elk 10.2.4; Quantum ESPRESSO 7.5 for the free ion's tabulated level and orbital", "run_in": "PBEsol", "as_run": ["Hubbard-I limit, from all-electron PBEsol without spin in Elk, with Gd's 4f electrons held in its core. The model omits their mixing with the bands, and their crystal field. The count is changed on every Gd at once, so a dilute one's levels may differ."], "by_quantity": ["effective moment of the f ion: the free ion's multiplets, at 300 K", "position of the lowest empty 4f level, valence of the f ion: Hubbard-I limit"], "in_general": "All-electron PBEsol holds the f electrons in the core. Half an electron more or fewer gives the energy to gain or lose one. The free ion's multiplets are added, scaled to the lanthanides' measured spectra and ionisation energies (NIST). Mixing, crystal field and relaxation are left out. The loss energy is within 0.4 eV of EuO's and Ce₂O₃'s measured gaps, the gain energy 1 eV under Eu₂O₃'s (arXiv:1203.6771, cond-mat/0503667). Elk gives the crystal's levels, Quantum ESPRESSO the free ion's level and orbital, and TRIQS its multiplets. Our own scripts integrate the orbital's repulsion, add these up and choose the valence.", "caveats": ["PBEsol puts the filled bands too high.", "The f level, and any gap that it sets, moves by about 0.3 eV with the size of the sphere in which the f electrons are held."]}, "notes": ["Hubbard-I limit, from all-electron PBEsol without spin in Elk, with Gd's 4f electrons held in its core. The model omits their mixing with the bands, and their crystal field. The count is changed on every Gd at once, so a dilute one's levels may differ.", "The free ion's ground multiplet is ⁸S7/2, with g = 1.99 and a saturated moment of 7.0 μB, and the next lies 3.7 eV higher. Its effective moment at 300 K is 7.9 μB."], "values": {"f_ion's_valence_in_the_Hubbard-I_limit": 3, "energy_to_lift_an_f_electron_into_the_empty_bands_in_the_Hubbard-I_limit_in_eV": 9.3, "energy_to_bring_an_electron_from_the_filled_bands_into_the_f_shell_in_the_Hubbard-I_limit_in_eV": 8.1, "gap_in_the_Hubbard-I_limit_where_it_is_zero_or_a_4f_level_sets_it_in_eV": null, "PBEsol_gap_of_the_bands_other_than_f_at_the_valence_in_the_Hubbard-I_limit_in_eV": 3.3, "free_f_ion's_effective_moment_at_300_K_in_μB": 7.9}, "structure": {"cell": {"a": 12.376}, "sites": [["Gd", "24c", 0.125, 0, 0.25], ["Ga", "16a", 0, 0, 0], ["Ga", "24d", 0.375, 0, 0.25], ["O", "96h", 0.0287, 0.0539, 0.6493]], "relaxed_in": "r²SCAN", "starting_structure": "a measured one from the Crystallography Open Database"}, "notes_on_the_results": {"notes": ["Gd is trivalent here, with seven 4f electrons. For each Gd, it would cost 9.3 eV to lift one into the empty bands and 8.1 eV to bring one in from the filled bands.", "With trivalent Gd, the other bands have a gap of 3.3 eV, which PBEsol usually makes 1 to 2 eV too small. PBEsol puts the filled bands too high. With Eu³⁺ filling the cells of 15 hosts, the cost of gaining an electron came out 0.2 to 2 eV under the peak of its charge-transfer absorption in them (Dorenbos, J. Mater. Chem. C 11, 8129, 2023), and least so beside Ti, V or S. The 4f levels lie outside that gap, though they may lie just inside the true one.", "Before rounding, the two costs add up to 17.4 eV. Of that, 3.3 eV is the bands' gap, and +5.1 eV comes from Hund's rules and spin–orbit coupling. The other 9.0 eV is mostly the screened repulsion U between evenly spread 4f electrons, and partly the Fermi level's shift as the other bands fill or empty.", "Leaving the ion in an excited multiplet gives further strong peaks, which cost up to 0.6 eV more in photoemission (for the strongest peak)."]}, "run_times": {"this_calculation": ["Elk, PBEsol all-electron ground state with f electrons in the core, 3 runs (80 atoms): 2.3 to 3.5 h each on 16 vCPUs, summing to 8.4 h."]}}